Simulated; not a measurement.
{"material": "amorphous SiO₂/largely crystalline HfO₂ with an oxide layer of 75% C and 25% Al", "family": "dipole layers between amorphous silica and largely crystalline hafnia", "design": {"dopant": "C", "codopant": "Al", "share": 25}, "added_cations_1e14_per_cm2": {"Al": 1.81, "C": 5.44}, "method": "Learned potentials made this structure. NEP89 quenched the two films, and PET-MAD relaxed them, and then, with every mass set to 25 u, melted the middle of the stack at 5000 K, held it at 3200 K for 4.5 ps, cooled it to 1400 K in 9 ps and then to 100 K, and relaxed it. r²SCAN at 500 eV (PAW, Γ point, dipole correction) then relaxed it for up to 12 steps, towards 0.12 eV/Å. Atoms tagged 0 stayed where the potentials put them, and those tagged 2 moved as one body. The undoped stacks' and crystalline oxides' values were calculated beforehand in the DFT code, with the same PAW files. A threshold shift is the vacuum step of a blank, which is the same stack with a layer of HfO₂, less this stack's. In trials with C alone, no chain of bonds joined the silica to the hafnia in 12 of 16 cells. The shift of such a cell is that of two separate faces with the oxide between them, and not of a bonded gate stack. About half of the carbon was free CO₂.", "check_against_measurements": "This method missed its check: for six elements, differences between mean shifts were 0.32 V off, where 0.25 was allowed and predicting no change gives 0.44. That supports a large change's direction, and not its size. The other quantities are unchecked. Measured with Al alone, in other stacks: +40 mV for each 10¹⁴/cm² (Suarez-Segovia et al., IEEE Electron Device Letters), and +0.12 V for 0.56 nm of its oxide (Zheng et al., IEEE Transactions on Electron Devices, 2022). No measured shift was compared for C.", "limits": "There is no silicon channel, gate metal or fixed charge, and the layer was put at the interface by hand. The potentials have no explicit long-range electrostatics. PET-MAD's energies favour large dipoles more than r²SCAN's do, so it probably exaggerates differences between layers. The slab's free faces can set its gap. The melt's height is fixed by an assumed volume for each oxide, which the added thickness mostly repeats.", "note": "This is one small glass. Its step scatters from glass to glass by 0.6 to 1.2 V, depending on the layer, so only the mean of many is a prediction. A state's shares are as the DFT code divides it among the atoms, and another division would give other shares.", "zero_of_the_shifts": "The blank only adds HfO₂ to HfO₂, which should shift nothing, yet its vacuum step lies 0.26 ± 0.05 V from that of the stack with no layer, for an unknown cause. So the zero of these shifts is unsure by about that much, and those from the blank were mostly more negative than the measured ones.", "threshold_shift_of_all_cells_V": {"mean": -0.354, "standard_error": 0.119, "cells": 121, "mean_from_the_stack_with_no_layer": -0.088}, "r2SCAN": {"vacuum_step_hafnia_less_silica_eV": -1.376, "slab_gap_eV": 4.437, "highest_filled_state_shares": {"Si": 0.0, "O": 0.93, "Hf": 0.05, "Al": 0.01, "C": 0.0}, "lowest_empty_state_shares": {"Si": 0.0, "O": 0.4, "Hf": 0.6, "Al": 0.0, "C": 0.0}, "threshold_shift_V": -0.408, "largest_force_left_eV_per_angstrom": 0.873, "dopants": {"Al": {"effective_coordination_number": 3.93, "oxygen_bond_angstrom": 1.766, "share_of_its_oxygens_on_Si": 0.29, "share_of_its_oxygens_on_Hf": 0.29}, "C": {"effective_coordination_number": 2.47, "oxygen_bond_angstrom": 1.22, "share_of_its_oxygens_on_Si": 0.13, "share_of_its_oxygens_on_Hf": 0.27}}, "Si_O_Si_bridges": 46, "oxygens_on_one_Si": 4, "O_O_bonds": 0}, "structure_from_the_learned_potentials": {"cell_angstrom": [10.5, 10.5, 30.0], "elements": "Si Si Si O O Si O Si O O O O O Si O Si O Si O O O Si O O Si O O O O O Si Si Si O Si Si O Si O O O O Si O Si O O O O O Si Si O O O Si Si O O O Si O O Si O O O O O O O O O O Hf O Hf Hf Hf O O Hf O O O O O O Hf Hf O Hf Hf O O Hf Hf O O Hf Hf Hf O O O Hf O Hf O Hf Hf O O O O O Hf O O Hf O O O O O O O O O O Hf O O O O O Hf O O Hf O O O Hf O Al O O O C O O C O C O O C O Al C O O C O O O", "tags": "01111111100001010101110111110010001100111110011111000000000100001001011121112222112112211221212212122121211122121112112211112121121122212122222111111111111111111111111", "positions_angstrom": [[6.223, 4.49, 6.691], [6.046, 4.361, 9.746], [8.321, 2.557, 10.608], [3.954, 3.243, 12.291], [9.89, 8.08, 13.035], [0.8, 5.662, 10.982], [0.842, 5.08, 9.467], [0.347, 9.385, 13.223], [1.047, 7.231, 10.849], [4.187, 0.811, 6.041], [7.568, 8.087, 6.142], [6.368, 3.982, 8.219], [7.666, 4.291, 5.943], [4.209, 7.808, 11.715], [9.73, 7.758, 7.624], [4.376, 1.663, 12.102], [4.166, 2.169, 8.235], [7.248, 0.66, 12.405], [9.373, 4.705, 7.878], [8.404, 1.774, 12.026], [3.355, 0.686, 12.926], [3.305, 9.748, 13.686], [4.89, 8.663, 6.496], [1.865, 9.044, 13.723], [8.988, 6.989, 12.247], [6.722, 5.765, 10.063], [8.205, 7.582, 10.929], [7.036, 10.366, 10.976], [3.679, 10.112, 8.334], [10.27, 10.38, 7.351], [7.481, 0.144, 9.437], [9.988, 9.17, 8.365], [6.169, 7.696, 6.951], [6.127, 0.39, 8.516], [6.796, 7.354, 10.098], [3.626, 4.676, 11.535], [9.416, 6.224, 5.594], [9.2, 7.764, 6.089], [9.626, 3.425, 10.234], [2.003, 4.785, 11.644], [4.337, 8.652, 13.1], [10.241, 10.315, 14.402], [1.462, 8.747, 10.548], [8.571, 9.499, 9.042], [10.389, 3.931, 8.89], [5.606, 7.984, 10.965], [8.294, 1.528, 9.357], [6.872, 3.309, 10.657], [3.074, 8.624, 10.831], [7.61, 10.226, 13.627], [9.216, 4.729, 6.248], [3.746, 9.859, 6.714], [6.428, 7.874, 8.575], [5.076, 3.48, 6.086], [2.205, 9.547, 6.174], [0.645, 10.102, 6.018], [0.906, 2.618, 6.348], [0.977, 9.071, 8.985], [0.717, 1.18, 5.546], [4.459, 4.464, 10.134], [3.995, 2.358, 6.615], [5.842, 6.102, 6.653], [2.51, 2.918, 6.223], [4.596, 0.791, 8.997], [4.363, 1.114, 10.56], [0.59, 2.769, 7.968], [10.373, 3.712, 5.672], [0.685, 9.754, 11.605], [10.183, 8.895, 5.323], [7.878, 6.478, 13.344], [5.847, 1.443, 12.724], [4.029, 6.203, 12.03], [9.809, 4.632, 22.855], [7.67, 2.482, 15.039], [7.951, 4.72, 19.225], [9.808, 5.766, 19.06], [1.06, 0.498, 23.148], [6.309, 8.406, 24.245], [2.805, 3.159, 24.247], [6.309, 9.88, 22.856], [4.556, 6.034, 20.976], [9.771, 1.833, 20.607], [6.308, 1.907, 22.662], [0.84, 8.442, 20.237], [5.78, 9.611, 15.532], [4.557, 1.863, 24.62], [1.059, 1.868, 24.62], [4.59, 0.781, 20.967], [6.331, 2.158, 20.537], [9.808, 3.161, 24.247], [2.81, 9.882, 22.862], [9.824, 7.161, 20.564], [6.306, 3.158, 24.247], [4.522, 5.095, 17.069], [1.059, 7.116, 24.621], [9.812, 8.41, 24.249], [4.579, 10.035, 19.289], [2.809, 1.91, 22.662], [6.36, 0.868, 18.985], [4.558, 0.496, 23.147], [4.556, 5.744, 23.14], [7.893, 10.1, 18.805], [6.312, 7.156, 22.658], [2.931, 8.847, 18.974], [8.055, 1.863, 24.618], [1.262, 10.083, 18.999], [6.243, 8.841, 18.862], [2.797, 2.184, 20.533], [8.06, 7.113, 24.614], [1.058, 5.749, 23.144], [6.377, 7.475, 20.432], [1.055, 4.31, 24.674], [7.99, 0.718, 21.003], [1.082, 0.746, 21.008], [3.627, 10.078, 15.271], [4.557, 4.304, 24.668], [1.22, 4.783, 19.185], [0.803, 3.214, 20.374], [9.815, 1.912, 22.664], [2.809, 8.408, 24.247], [8.895, 3.291, 17.883], [8.353, 8.473, 20.072], [7.829, 5.588, 15.403], [4.619, 8.534, 20.765], [8.057, 4.305, 24.67], [8.026, 6.004, 20.989], [9.811, 9.882, 22.86], [9.759, 0.498, 19.094], [8.227, 3.258, 20.573], [6.308, 4.63, 22.855], [2.823, 7.456, 20.475], [0.745, 9.966, 17.155], [4.56, 7.111, 24.614], [2.807, 7.159, 22.66], [9.819, 7.162, 22.661], [4.581, 3.293, 20.869], [8.057, 5.744, 23.143], [1.114, 5.969, 20.99], [2.806, 4.632, 22.859], [8.058, 0.494, 23.147], [4.561, 9.553, 24.672], [8.057, 9.554, 24.673], [1.061, 9.558, 24.677], [4.588, 4.745, 19.407], [2.841, 0.876, 19.056], [7.512, 9.494, 15.192], [3.708, 6.786, 15.714], [2.819, 6.094, 19.002], [5.472, 2.966, 15.586], [4.105, 5.95, 16.378], [8.392, 10.13, 16.672], [2.262, 4.215, 14.863], [7.864, 6.581, 14.715], [2.915, 3.614, 19.053], [1.596, 3.442, 14.307], [10.114, 2.011, 16.509], [7.853, 7.793, 15.181], [6.579, 2.745, 15.309], [4.545, 10.355, 17.216], [10.077, 0.226, 16.124], [4.69, 10.01, 16.036], [9.905, 5.682, 11.834], [0.531, 3.777, 17.48], [10.006, 3.022, 17.278], [6.346, 6.055, 19.034], [6.244, 3.58, 19.009], [0.931, 2.67, 13.76]]}, "structure_after_r2SCAN": {"cell_angstrom": [10.5, 10.5, 30.0], "elements": "Si Si Si O O Si O Si O O O O O Si O Si O Si O O O Si O O Si O O O O O Si Si Si O Si Si O Si O O O O Si O Si O O O O O Si Si O O O Si Si O O O Si O O Si O O O O O O O O O O Hf O Hf Hf Hf O O Hf O O O O O O Hf Hf O Hf Hf O O Hf Hf O O Hf Hf Hf O O O Hf O Hf O Hf Hf O O O O O Hf O O Hf O O O O O O O O O O Hf O O O O O Hf O O Hf O O O Hf O Al O O O C O O C O C O O C O Al C O O C O O O", "tags": "01111111100001010101110111110010001100111110011111000000000100001001011121112222112112211221212212122121211122121112112211112121121122212122222111111111111111111111111", "positions_angstrom": [[6.223, 4.49, 6.691], [6.076, 4.371, 9.736], [8.317, 2.563, 10.59], [4.047, 3.274, 12.257], [9.983, 8.159, 12.995], [0.836, 5.646, 10.969], [0.864, 5.064, 9.457], [0.435, 9.483, 13.048], [1.086, 7.212, 10.831], [4.187, 0.811, 6.041], [7.568, 8.087, 6.142], [6.368, 3.982, 8.219], [7.666, 4.291, 5.943], [4.254, 7.795, 11.624], [9.73, 7.758, 7.624], [4.399, 1.677, 12.084], [4.166, 2.169, 8.235], [7.254, 0.637, 12.35], [9.373, 4.705, 7.878], [8.391, 1.772, 12.001], [3.306, 0.736, 12.843], [3.312, 9.784, 13.569], [4.89, 8.663, 6.496], [1.88, 9.083, 13.693], [9.088, 6.995, 12.329], [6.817, 5.748, 10.027], [8.223, 7.533, 11.036], [7.016, 10.373, 10.924], [3.679, 10.112, 8.334], [10.27, 10.38, 7.351], [7.484, 0.159, 9.404], [9.988, 9.17, 8.365], [6.169, 7.696, 6.951], [6.127, 0.39, 8.516], [6.866, 7.336, 10.088], [3.678, 4.694, 11.507], [9.416, 6.224, 5.594], [9.2, 7.764, 6.089], [9.614, 3.446, 10.234], [2.06, 4.786, 11.605], [4.338, 8.731, 12.93], [10.318, 10.651, 13.939], [1.544, 8.697, 10.464], [8.571, 9.499, 9.042], [10.389, 3.931, 8.89], [5.677, 7.949, 10.947], [8.3, 1.542, 9.332], [6.862, 3.3, 10.656], [3.152, 8.526, 10.651], [7.686, 10.121, 13.471], [9.216, 4.729, 6.248], [3.746, 9.859, 6.714], [6.428, 7.874, 8.575], [5.076, 3.48, 6.086], [2.205, 9.547, 6.174], [0.645, 10.102, 6.018], [0.906, 2.618, 6.348], [0.977, 9.071, 8.985], [0.717, 1.18, 5.546], [4.494, 4.519, 10.099], [3.995, 2.358, 6.615], [5.842, 6.102, 6.653], [2.51, 2.918, 6.223], [4.596, 0.791, 8.997], [4.397, 1.131, 10.55], [0.59, 2.769, 7.968], [10.373, 3.712, 5.672], [0.836, 9.767, 11.473], [10.183, 8.895, 5.323], [8.178, 6.462, 13.629], [5.846, 1.378, 12.746], [4.078, 6.21, 12.022], [10.117, 5.188, 22.049], [7.066, 2.419, 15.344], [8.244, 5.313, 18.392], [10.134, 6.318, 18.238], [1.368, 1.053, 22.342], [6.617, 8.962, 23.439], [3.113, 3.715, 23.441], [6.617, 10.436, 22.05], [4.856, 6.586, 20.17], [10.055, 2.508, 19.736], [6.616, 2.463, 21.856], [1.17, 8.972, 19.498], [5.916, 9.333, 15.245], [4.865, 2.418, 23.814], [1.366, 2.424, 23.814], [4.862, 1.37, 20.228], [6.637, 2.785, 19.77], [10.116, 3.717, 23.441], [3.118, 10.438, 22.055], [10.144, 7.685, 19.772], [6.613, 3.714, 23.441], [4.984, 5.514, 16.249], [1.366, 7.672, 23.815], [10.12, 8.966, 23.443], [4.894, 10.597, 18.624], [3.117, 2.466, 21.856], [6.634, 1.43, 18.318], [4.866, 1.052, 22.341], [4.864, 6.3, 22.334], [8.198, 10.662, 18.329], [6.62, 7.712, 21.852], [3.276, 9.39, 18.212], [8.362, 2.419, 23.812], [1.592, 10.619, 18.311], [6.559, 9.395, 18.215], [3.09, 2.741, 19.74], [8.367, 7.669, 23.808], [1.366, 6.305, 22.338], [6.652, 7.992, 19.689], [1.362, 4.866, 23.868], [8.322, 1.306, 20.206], [1.397, 1.348, 20.204], [3.822, 10.087, 15.089], [4.865, 4.86, 23.862], [1.537, 5.332, 18.374], [1.165, 3.816, 19.634], [10.122, 2.468, 21.858], [3.117, 8.964, 23.441], [9.466, 3.554, 17.676], [8.65, 9.006, 19.471], [8.33, 5.615, 15.692], [4.902, 9.082, 20.062], [8.365, 4.861, 23.864], [8.335, 6.531, 20.164], [10.119, 10.438, 22.054], [10.111, 0.973, 18.407], [8.446, 3.886, 19.87], [6.616, 5.185, 22.049], [3.145, 7.986, 19.679], [1.024, 10.427, 16.5], [4.868, 7.667, 23.808], [3.115, 7.715, 21.854], [10.127, 7.718, 21.855], [4.877, 3.88, 20.064], [8.365, 6.3, 22.337], [1.439, 6.506, 20.172], [3.113, 5.188, 22.052], [8.366, 1.05, 22.341], [4.868, 10.108, 23.866], [8.365, 10.11, 23.867], [1.369, 10.114, 23.871], [4.896, 5.281, 18.592], [3.168, 1.42, 18.276], [7.688, 9.487, 15.057], [3.913, 7.308, 15.22], [3.141, 6.633, 18.17], [4.796, 2.928, 15.292], [4.434, 6.422, 15.733], [8.619, 10.446, 16.257], [2.674, 4.828, 14.568], [8.283, 6.624, 14.968], [3.219, 4.151, 18.225], [2.068, 3.887, 14.241], [10.209, 2.389, 15.926], [8.253, 7.841, 15.403], [5.93, 2.671, 15.322], [5.116, 10.942, 16.562], [10.212, 0.606, 15.617], [4.989, 10.127, 15.637], [9.981, 5.685, 11.886], [0.831, 4.15, 16.702], [10.344, 3.358, 16.733], [6.619, 6.622, 18.241], [6.561, 4.136, 18.175], [1.474, 2.961, 13.882]]}, "run_times": ["melt and quench of 2 cells with the learned potential PET-MAD, 64 runs (167 atoms): 2,160 to 5,905 s each on 4 vCPUs (AMD EPYC, Intel Xeon).", "r²SCAN relaxation, 125 runs (167 atoms): 148 to 845 s each on 16 vCPUs (AMD EPYC, Intel Xeon).", "HSE06 single point, 4 runs (167 atoms): 375 to 515 s each on 16 vCPUs (AMD EPYC)."]}